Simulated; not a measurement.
{"molecule": "PH2(CF3)", "what": "The cross section and rate for the ionisation of (trifluoromethyl)phosphine by electrons, with its polarisability, in the gas", "formula": "CH2F3P", "ligands": {"CF3": "trifluoromethyl"}, "about": "Each species is calculated as one molecule in vacuum, in its lowest form found. Molecules are chosen to fill series, and some have never been made.", "series": ["The ions of MH2(CF3), in the gas", "The ions of PH2X, in the gas", "The ions of PHₙ(CF3), in the gas", "The ions of PH₃₋ₙ(CF3)ₙ, in the gas"], "method": {"structure": "The lowest form found of the neutral, a singlet, from starts that the learned potential OrbMol-v2 proposed. It was relaxed in ωB97X-D3(BJ), in PySCF.", "cross_section": "The binary-encounter-Bethe (BEB) model of Kim and Rudd (Phys. Rev. A 50, 3954), a formula with no fitted constant, on the binding and kinetic energies of Hartree–Fock orbitals from PySCF 2.15.1. Those are in def2-TZVP. The level with the largest share (95%) of the orbital that ωB97X-D3(BJ)'s ion lacks is moved to ωB97M-V's vertical ionisation energy, as is any that lies above that, and the others keep Hartree–Fock's energies, which are often too deep. The rates depend strongly on those levels, so they're rougher than the peak. It's the total over all the ions that a collision gives, but leaves out excitation followed by autoionisation. Orbitals of like energies are listed together. Atoms beyond Ne have that basis uncontracted, and SBKJC core potentials, after Huo and Kim (Chem. Phys. Lett. 319, 576). Ionisation from those cores is left out.", "on_G₀W₀'s_levels": "The same sum, on ωB97X-D3(BJ)'s orbitals in that basis, with their binding energies from PySCF's G₀W₀ (density-fitted, by analytic continuation), and with no level moved. Each estimates a band of the photoelectron spectrum, without spin–orbit coupling, though beyond about 20 eV a real band often breaks up into satellites. Levels that DFT puts deeper than 40 eV only keep DFT's energies, and are marked so. A level's make-up is Löwdin's, in the free atoms' orbitals.", "dipole_and_polarisability": "ωB97M-V without its VV10 term, in PySCF, with all electrons in x2c-TZVPPall and diffuse functions. The polarisability is the electronic part alone, from the dipole in small static fields."}, "checks_against_measurements": ["On 13 measured peak cross sections of main-group molecules (etchants, CO2 and halides of Si, Ga, Ge and Sn), BEB on Hartree–Fock's levels is off by a mean of 1.54 Å² (20.6%), and it misses the limits that were set beforehand (20% in values, 50% in their differences, and 85% of those with the right sign). Its mean signed error is -9.8%, and its largest is 3.71 Å². Its differences between related molecules are 38% off, and 10 of the 11 that are clearly not zero have the right sign. On those 13, BEB on G₀W₀'s levels is off by 22.7%, and misses the limits too. On 7 more (alcohols, oxides of nitrogen and C2H2), which are too few to judge, the two are off by 12.5% and 20.6%, or 16.1% and 19.5% with a rough value for SiMe4.", "The rates, and the cross sections away from the peak, aren't checked.", "On 240 measured photoelectron bands up to 20 eV, of 50 small closed-shell molecules with no metal (matched in order), G₀W₀ is off by a mean of 0.24 eV (1.6%) and at most 1.0 eV, which passes the limit of 3% that was set beforehand. On 58 measured first bands of closed shells, many with heavy atoms, G₀W₀ is off by a mean of 0.15 eV (1.3%) and at most 0.5 eV, which passes the limit of 3% that was set beforehand. Radicals' aren't checked.", "On 16 measured polarisabilities (of hydrides, halides, three metallocenes and OsO4), ωB97M-V is off by a mean of 0.31 Å³ (3.6%), which passes the limit of 6% that was set beforehand, as do its trends. It had no case like this one, so this counts as unchecked."], "vertical_ionisation_energy_eV": {"ωB97M-V": 11.08, "PBE0-D3(BJ)": 10.93, "r²SCAN-D4": 10.8, "B2GP-PLYP-D3(BJ)": 11.03, "CCSD(T)": 11.14}, "Hartree–Fock_orbitals_[binding_eV,kinetic_eV,electrons]": [[11.4, 19.8, 2, "moved to the ionisation energy"], [14.4, 50.5, 2], [15.1, 19.6, 2], [17.7, 94.5, 2], [18.1, 90.3, 4], [19.4, 84.5, 4], [20.8, 54.2, 2], [22.3, 75.2, 4], [24.4, 46.4, 2], [27.2, 58.0, 2], [44.5, 105.3, 4], [47.0, 91.5, 2], [313.1, 436.5, 2], [716.7, 1013.4, 6]], "BEB_cross_section_Å²": {"12 eV": 0.122, "15 eV": 0.54, "20 eV": 1.66, "30 eV": 4.07, "50 eV": 6.58, "70 eV": 7.48, "100 eV": 7.74, "200 eV": 6.74, "500 eV": 4.29, "1000 eV": 2.69}, "its_peak": {"eV": 96, "Å²": 7.75}, "BEB_rate_coefficient_for_Maxwellian_electrons_m³_per_s": {"kT = 2 eV": {"value": 8.4e-17, "with_the_methods'_highest_and_lowest_ionisation_energies": [8.1e-17, 9.8e-17]}, "kT = 3 eV": {"value": 8.2e-16, "with_the_methods'_highest_and_lowest_ionisation_energies": [8e-16, 9e-16]}, "kT = 5 eV": {"value": 6.4e-15, "with_the_methods'_highest_and_lowest_ionisation_energies": [6.3e-15, 6.7e-15]}, "kT = 10 eV": {"value": 4e-14, "with_the_methods'_highest_and_lowest_ionisation_energies": [4e-14, 4.1e-14]}}, "on_G₀W₀'s_levels": {"G₀W₀_levels_[binding_eV,kinetic_eV,electrons,make-up]": [[11.2, 23.7, 2, "69% P 3p"], [13.4, 56.4, 2, "43% F 2p, 27% P 3p"], [14.4, 30.4, 2, "45% H 1s, 36% P 3p"], [15.3, 96.3, 2, "100% F 2p"], [16.0, 85.5, 4, "90% F 2p"], [17.0, 84.7, 4, "98% F 2p"], [18.6, 51.8, 2, "50% F 2p"], [20.3, 76.6, 4, "74% F 2p"], [22.0, 54.3, 2, "42% F 2p, 21% P 3s"], [24.0, 49.3, 2, "24% F 2p, 23% P 3s"], [38.3, 105.7, 4, "82% F 2s"], [40.8, 89.8, 2, "69% F 2s, 20% C 2s"], [286.6, 436.0, 2, "100% C 1s", "DFT's"], [674.8, 1012.8, 6, "100% F 1s", "DFT's"]], "BEB_cross_section_Å²": {"12 eV": 0.0936, "15 eV": 0.555, "20 eV": 1.98, "30 eV": 4.79, "50 eV": 7.56, "70 eV": 8.54, "100 eV": 8.8, "200 eV": 7.62, "500 eV": 4.83, "1000 eV": 3.02}, "its_peak": {"eV": 95, "Å²": 8.8}, "BEB_rate_coefficient_for_Maxwellian_electrons_m³_per_s": {"kT = 2 eV": 8.5e-17, "kT = 3 eV": 8.9e-16, "kT = 5 eV": 7.3e-15, "kT = 10 eV": 4.6e-14}, "agreement": "Its first level, at 11.20 eV, is 1% above ωB97M-V's vertical ionisation energy. Its peak is 14% above that on Hartree–Fock's levels, and its rate at kT = 3 eV is 9% above theirs."}, "in_ωB97M-V": {"dipole_moment_D": 1.96, "mean_polarisability_Å³": 6.44}, "atoms_in_ωB97X-D3(BJ)_Å": "P 0.000 0.000 0.000; H -0.246 -0.807 1.134; H -0.072 1.215 0.719; F 2.286 -1.348 -0.204; C 1.866 -0.125 0.172; F 2.330 0.085 1.417; F 2.467 0.776 -0.630", "run_times": ["ωB97X-D3(BJ) relaxations of a neutral species, with its vibrations, and its single points in four functionals and with spin–orbit coupling, and its ions at that structure, its Hartree–Fock orbitals and its dipole in small fields, in PySCF (7 atoms): 232 s on 4 vCPUs (AMD EPYC).", "ωB97X-D3(BJ) single points of a neutral and its cation, with the neutral's Hartree–Fock orbitals and G0W0 levels, in PySCF (7 atoms): 40 s on 4 vCPUs (AMD EPYC)."]}